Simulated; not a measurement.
{"formula": "Ca3AuSn2", "space_group": "P4/mmm", "property": "Bader charges", "method": {"name": "r²SCAN, with Bader's analysis of the density", "program": "our DFT code", "known_error": "In our tests on over 100 crystals, our DFT code's and VASP's mean charges of an element differed by 0.01 e in the median, and by about 0.3 e at most, in perchlorates, where our DFT code's match a calculation with all the electrons."}, "notes": ["A Bader charge is not an oxidation state: in a salt it's usually smaller, and in an alloy it also counts how the atoms share the space.", "Our own script averages the atoms' charges, and gives any maximum of the density on a bond between two like atoms of a non-metal or metalloid to those atoms.", "Electrons between the atoms, as in an electride, count as an atom's unless the density has a maximum there.", "The values leave out spin–orbit coupling."], "values": {"mean_charges_e": {"Ca": 1.35, "Au": -1.42, "Sn": -1.31}, "mean_basin_volumes_Å3": {"Ca": 14.7, "Au": 33.6, "Sn": 40.5}}, "structure": {"cell": {"a": 3.567, "c": 12.473}, "sites": [["Ca", "1a", 0, 0, 0], ["Ca", "2g", 0, 0, 0.3535], ["Au", "1d", 0.5, 0.5, 0.5], ["Sn", "2h", 0.5, 0.5, 0.1781]], "relaxed_in": "r²SCAN", "starting_structure": "a calculated one from the Alexandria database"}, "ground_state": {"method": "r²SCAN", "program": "our DFT code", "energy_above_hull_meV_per_atom": 47, "magnetic_order": "none"}, "run_times": {"this_property": ["Our DFT code, r²SCAN single point with Bader charges (6 atoms, 588 k-points): 15 s on 4 vCPUs (AMD EPYC)."]}}